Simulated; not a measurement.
{"material": "amorphous HfO₂ on 4H-SiC", "family": "amorphous insulators on GaN and silicon carbide", "design": {"channel": "4H-SiC", "host": "Hf", "guest": null, "share": 0.3, "nitrogen": 0}, "what": "one periodic stack of amorphous HfO₂ and 4H-SiC(0001), with two interfaces", "formula": "Hf31C120H24O74Si120", "method": "Quenched from the melt with the learned potential PET-MAD, and partly relaxed in r²SCAN with the channel's inner planes held. The barriers use this stack's line-up, HSE06 edges for the channel, and dielectric-dependent PBE0 edges for the vibrating glass. The channel is two mirrored halves, whose backs are capped with hydrogen and face each other across a gap.", "check_against_measurements": {"summary": "Barriers for holes were compared with 18 photoemission values from three groups, mostly of simple oxides on GaN. A change of insulator within one group's values was 0.63 eV off, against 1.03 eV for predicting no change, but among the metal oxides alone it was hardly better than predicting no change. Barriers for electrons failed the same check (1.6 eV off, no better than no change), and oxynitrides, the interface's own dipole and the other properties are unchecked.", "properties": {"barrier for holes": {"bar": "missed, with an error in a change of 0.63 eV, where 0.5 was allowed and predicting no change gives 1.03", "least_change_taken_as_resolved": "0.65 eV"}}, "failed": {"barrier for electrons": "an error in a change of 1.63 eV, against a bar of 0.50 and 1.60 for predicting no change"}}, "caveats": ["The hybrid's gaps of these glasses can miss those of real films by about 2 eV either way. Silica's is 9.9 eV against a measured 8.9 (Afanas'ev and Stesmans, 2000), and MgO's barriers on GaN are 2.3 eV for holes and 0.1 for electrons, against a measured 1.2 and 2.8 (Supardan and colleagues, 2019)."], "caution": "Some of these results are doubtful; see the notes after them.", "against_photoemission": "In this design's mean, the insulator's conduction edge over the channel's valence edge is 0.43 eV above one group's measured value, and the barrier for holes is 0.51 eV above one group's measured value.", "quench_ps": 13.8, "barriers_ev": {"electrons": 1.03, "holes": 2.069}, "r2scan_gap_at_one_k_point_ev": 2.994, "largest_force_left_ev_angstrom": 0.047, "structure_from_learned_potential": {"lattice_angstrom": [[9.228, 5.328, 0.0], [-9.228, 5.328, 0.0], [0.0, 0.0, 43.331]], "sites_fractional": [["Si", 0.006, 0.4997, 0.6331], ["Si", 0.1668, 0.8347, 0.6314], ["Si", 0.0007, 0.9981, 0.6328], ["Si", 0.1673, 0.3303, 0.6322], ["Si", 0.3351, 0.6684, 0.6337], ["Si", 0.3356, 0.1681, 0.6322], ["Si", 0.5016, 0.4995, 0.6331], ["Si", 0.6673, 0.8308, 0.6329], ["Si", 0.5034, 0.9978, 0.6324], ["Si", 0.668, 0.3337, 0.6327], ["Si", 0.8351, 0.6658, 0.6331], ["Si", 0.8368, 0.1695, 0.6329], ["C", 0.169, 0.6671, 0.6181], ["C", 0.3368, 0.0009, 0.6185], ["C", 0.1671, 0.1648, 0.6177], ["C", 0.3345, 0.5006, 0.6192], ["C", 0.5009, 0.8312, 0.618], ["C", 0.5025, 0.3349, 0.6179], ["C", 0.668, 0.6652, 0.6183], ["C", 0.8338, 0.0004, 0.6191], ["C", 0.6686, 0.1667, 0.6182], ["C", 0.8375, 0.4995, 0.6191], ["C", 0.9994, 0.8324, 0.6177], ["C", 0.0027, 0.3333, 0.618], ["Si", 0.167, 0.6664, 0.5745], ["Si", 0.3341, 0.0003, 0.5746], ["Si", 0.1664, 0.1662, 0.5743], ["Si", 0.3336, 0.5004, 0.5749], ["Si", 0.4998, 0.8327, 0.5744], ["Si", 0.5005, 0.3338, 0.5744], ["Si", 0.6667, 0.6662, 0.5746], ["Si", 0.8333, 0.0001, 0.5749], ["Si", 0.6669, 0.1666, 0.5745], ["Si", 0.8342, 0.5, 0.5749], ["Si", 0.9994, 0.833, 0.5743], ["Si", 0.0002, 0.3333, 0.5744], ["C", 0.1667, 0.5, 0.5599], ["C", 0.3333, 0.8333, 0.5599], ["C", 0.1667, 1.0, 0.5599], ["C", 0.3333, 0.3333, 0.5599], ["C", 0.5, 0.6667, 0.5599], ["C", 0.5, 0.1667, 0.5599], ["C", 0.6667, 0.5, 0.5599], ["C", 0.8333, 0.8333, 0.5599], ["C", 0.6667, 1.0, 0.5599], ["C", 0.8333, 0.3333, 0.5599], ["C", 0.0, 0.6667, 0.5599], ["C", 0.0, 0.1667, 0.5599], ["Si", 0.1667, 0.5, 0.5162], ["Si", 0.3333, 0.8333, 0.5162], ["Si", 0.1667, 1.0, 0.5162], ["Si", 0.3333, 0.3333, 0.5162], ["Si", 0.5, 0.6667, 0.5162], ["Si", 0.5, 0.1667, 0.5162], ["Si", 0.6667, 0.5, 0.5162], ["Si", 0.8333, 0.8333, 0.5162], ["Si", 0.6667, 1.0, 0.5162], ["Si", 0.8333, 0.3333, 0.5162], ["Si", 0.0, 0.6667, 0.5162], ["Si", 0.0, 0.1667, 0.5162], ["C", 0.1667, 0.6667, 0.5017], ["C", 0.3333, 0.0, 0.5017], ["C", 0.1667, 0.1667, 0.5017], ["C", 0.3333, 0.5, 0.5017], ["C", 0.5, 0.8333, 0.5017], ["C", 0.5, 0.3333, 0.5017], ["C", 0.6667, 0.6667, 0.5017], ["C", 0.8333, 0.0, 0.5017], ["C", 0.6667, 0.1667, 0.5017], ["C", 0.8333, 0.5, 0.5017], ["C", 0.0, 0.8333, 0.5017], ["C", 0.0, 0.3333, 0.5017], ["Si", 0.1667, 0.6667, 0.4581], ["Si", 0.3333, 0.0, 0.4581], ["Si", 0.1667, 0.1667, 0.4581], ["Si", 0.3333, 0.5, 0.4581], ["Si", 0.5, 0.8333, 0.4581], ["Si", 0.5, 0.3333, 0.4581], ["Si", 0.6667, 0.6667, 0.4581], ["Si", 0.8333, 0.0, 0.4581], ["Si", 0.6667, 0.1667, 0.4581], ["Si", 0.8333, 0.5, 0.4581], ["Si", 0.0, 0.8333, 0.4581], ["Si", 0.0, 0.3333, 0.4581], ["C", 1.0, 0.5, 0.4437], ["C", 0.1667, 0.8333, 0.4437], ["C", 0.0, 0.0, 0.4437], ["C", 0.1667, 0.3333, 0.4437], ["C", 0.3333, 0.6667, 0.4437], ["C", 0.3333, 0.1667, 0.4437], ["C", 0.5, 0.5, 0.4437], ["C", 0.6667, 0.8333, 0.4437], ["C", 0.5, 1.0, 0.4437], ["C", 0.6667, 0.3333, 0.4437], ["C", 0.8333, 0.6667, 0.4437], ["C", 0.8333, 0.1667, 0.4437], ["Si", 1.0, 0.5, 0.4], ["Si", 0.1667, 0.8333, 0.4], ["Si", 0.0, 0.0, 0.4], ["Si", 0.1667, 0.3333, 0.4], ["Si", 0.3333, 0.6667, 0.4], ["Si", 0.3333, 0.1667, 0.4], ["Si", 0.5, 0.5, 0.4], ["Si", 0.6667, 0.8333, 0.4], ["Si", 0.5, 1.0, 0.4], ["Si", 0.6667, 0.3333, 0.4], ["Si", 0.8333, 0.6667, 0.4], ["Si", 0.8333, 0.1667, 0.4], ["C", 0.1667, 0.6667, 0.3855], ["C", 0.3333, 0.0, 0.3855], ["C", 0.1667, 0.1667, 0.3855], ["C", 0.3333, 0.5, 0.3855], ["C", 0.5, 0.8333, 0.3855], ["C", 0.5, 0.3333, 0.3855], ["C", 0.6667, 0.6667, 0.3855], ["C", 0.8333, 0.0, 0.3855], ["C", 0.6667, 0.1667, 0.3855], ["C", 0.8333, 0.5, 0.3855], ["C", 0.0, 0.8333, 0.3855], ["C", 0.0, 0.3333, 0.3855], ["H", 0.1667, 0.6667, 0.3608], ["H", 0.3333, 0.0, 0.3608], ["H", 0.1667, 0.1667, 0.3608], ["H", 0.3333, 0.5, 0.3608], ["H", 0.5, 0.8333, 0.3608], ["H", 0.5, 0.3333, 0.3608], ["H", 0.6667, 0.6667, 0.3608], ["H", 0.8333, 0.0, 0.3608], ["H", 0.6667, 0.1667, 0.3608], ["H", 0.8333, 0.5, 0.3608], ["H", 0.0, 0.8333, 0.3608], ["H", 0.0, 0.3333, 0.3608], ["Si", 0.0045, 0.5104, 0.9998], ["Si", 0.1694, 0.8386, 0.0003], ["Si", 0.0001, 0.0017, 0.9992], ["Si", 0.1697, 0.3431, 0.9991], ["Si", 0.3394, 0.6772, 0.0001], ["Si", 0.3363, 0.1706, 0.9995], ["Si", 0.5014, 0.5029, 0.0003], ["Si", 0.6684, 0.8394, 0.9992], ["Si", 0.5039, 0.0074, 0.9997], ["Si", 0.6685, 0.3375, 0.0017], ["Si", 0.8316, 0.6663, 0.0019], ["Si", 0.8382, 0.175, 0.9994], ["C", 0.1709, 0.6729, 0.0145], ["C", 0.3362, 0.0048, 0.0144], ["C", 0.1677, 0.1719, 0.0125], ["C", 0.3359, 0.5064, 0.0142], ["C", 0.5044, 0.841, 0.0144], ["C", 0.5008, 0.3368, 0.0149], ["C", 0.6667, 0.6715, 0.0144], ["C", 0.8352, 0.0053, 0.0136], ["C", 0.6699, 0.171, 0.0145], ["C", 0.8362, 0.5034, 0.0154], ["C", 0.0005, 0.8355, 0.0145], ["C", 0.0037, 0.3414, 0.014], ["Si", 0.1673, 0.6674, 0.0581], ["Si", 0.334, 0.0008, 0.058], ["Si", 0.1667, 0.1678, 0.0573], ["Si", 0.3335, 0.501, 0.0579], ["Si", 0.5009, 0.8347, 0.058], ["Si", 0.4998, 0.3338, 0.0583], ["Si", 0.6664, 0.6677, 0.0582], ["Si", 0.8334, 0.0008, 0.0577], ["Si", 0.6672, 0.167, 0.0581], ["Si", 0.8342, 0.5005, 0.0586], ["Si", 0.0001, 0.8337, 0.0581], ["Si", 0.0007, 0.3349, 0.0578], ["C", 0.1667, 0.5, 0.0725], ["C", 0.3333, 0.8333, 0.0725], ["C", 0.1667, 1.0, 0.0725], ["C", 0.3333, 0.3333, 0.0725], ["C", 0.5, 0.6667, 0.0725], ["C", 0.5, 0.1667, 0.0725], ["C", 0.6667, 0.5, 0.0725], ["C", 0.8333, 0.8333, 0.0725], ["C", 0.6667, 1.0, 0.0725], ["C", 0.8333, 0.3333, 0.0725], ["C", 0.0, 0.6667, 0.0725], ["C", 0.0, 0.1667, 0.0725], ["Si", 0.1667, 0.5, 0.1162], ["Si", 0.3333, 0.8333, 0.1162], ["Si", 0.1667, 1.0, 0.1162], ["Si", 0.3333, 0.3333, 0.1162], ["Si", 0.5, 0.6667, 0.1162], ["Si", 0.5, 0.1667, 0.1162], ["Si", 0.6667, 0.5, 0.1162], ["Si", 0.8333, 0.8333, 0.1162], ["Si", 0.6667, 1.0, 0.1162], ["Si", 0.8333, 0.3333, 0.1162], ["Si", 0.0, 0.6667, 0.1162], ["Si", 0.0, 0.1667, 0.1162], ["C", 0.1667, 0.6667, 0.1308], ["C", 0.3333, 0.0, 0.1308], ["C", 0.1667, 0.1667, 0.1308], ["C", 0.3333, 0.5, 0.1308], ["C", 0.5, 0.8333, 0.1308], ["C", 0.5, 0.3333, 0.1308], ["C", 0.6667, 0.6667, 0.1308], ["C", 0.8333, 0.0, 0.1308], ["C", 0.6667, 0.1667, 0.1308], ["C", 0.8333, 0.5, 0.1308], ["C", 0.0, 0.8333, 0.1308], ["C", 0.0, 0.3333, 0.1308], ["Si", 0.1667, 0.6667, 0.1743], ["Si", 0.3333, 0.0, 0.1743], ["Si", 0.1667, 0.1667, 0.1743], ["Si", 0.3333, 0.5, 0.1743], ["Si", 0.5, 0.8333, 0.1743], ["Si", 0.5, 0.3333, 0.1743], ["Si", 0.6667, 0.6667, 0.1743], ["Si", 0.8333, 0.0, 0.1743], ["Si", 0.6667, 0.1667, 0.1743], ["Si", 0.8333, 0.5, 0.1743], ["Si", 0.0, 0.8333, 0.1743], ["Si", 0.0, 0.3333, 0.1743], ["C", 1.0, 0.5, 0.1887], ["C", 0.1667, 0.8333, 0.1887], ["C", 0.0, 0.0, 0.1887], ["C", 0.1667, 0.3333, 0.1887], ["C", 0.3333, 0.6667, 0.1887], ["C", 0.3333, 0.1667, 0.1887], ["C", 0.5, 0.5, 0.1887], ["C", 0.6667, 0.8333, 0.1887], ["C", 0.5, 1.0, 0.1887], ["C", 0.6667, 0.3333, 0.1887], ["C", 0.8333, 0.6667, 0.1887], ["C", 0.8333, 0.1667, 0.1887], ["Si", 1.0, 0.5, 0.2324], ["Si", 0.1667, 0.8333, 0.2324], ["Si", 0.0, 0.0, 0.2324], ["Si", 0.1667, 0.3333, 0.2324], ["Si", 0.3333, 0.6667, 0.2324], ["Si", 0.3333, 0.1667, 0.2324], ["Si", 0.5, 0.5, 0.2324], ["Si", 0.6667, 0.8333, 0.2324], ["Si", 0.5, 1.0, 0.2324], ["Si", 0.6667, 0.3333, 0.2324], ["Si", 0.8333, 0.6667, 0.2324], ["Si", 0.8333, 0.1667, 0.2324], ["C", 0.1667, 0.6667, 0.247], ["C", 0.3333, 0.0, 0.247], ["C", 0.1667, 0.1667, 0.247], ["C", 0.3333, 0.5, 0.247], ["C", 0.5, 0.8333, 0.247], ["C", 0.5, 0.3333, 0.247], ["C", 0.6667, 0.6667, 0.247], ["C", 0.8333, 0.0, 0.247], ["C", 0.6667, 0.1667, 0.247], ["C", 0.8333, 0.5, 0.247], ["C", 0.0, 0.8333, 0.247], ["C", 0.0, 0.3333, 0.247], ["H", 0.1667, 0.6667, 0.2717], ["H", 0.3333, 0.0, 0.2717], ["H", 0.1667, 0.1667, 0.2717], ["H", 0.3333, 0.5, 0.2717], ["H", 0.5, 0.8333, 0.2717], ["H", 0.5, 0.3333, 0.2717], ["H", 0.6667, 0.6667, 0.2717], ["H", 0.8333, 0.0, 0.2717], ["H", 0.6667, 0.1667, 0.2717], ["H", 0.8333, 0.5, 0.2717], ["H", 0.0, 0.8333, 0.2717], ["H", 0.0, 0.3333, 0.2717], ["O", 0.9837, 0.1388, 0.7254], ["Hf", 0.5486, 0.8261, 0.8141], ["Hf", 0.1303, 0.2355, 0.763], ["O", 0.6687, 0.3448, 0.9644], ["Hf", 0.1985, 0.2475, 0.8733], ["O", 0.656, 0.8173, 0.6704], ["O", 0.9997, 0.5517, 0.807], ["O", 0.777, 0.4715, 0.8556], ["O", 0.8357, 0.7611, 0.8525], ["Hf", 0.9869, 0.3497, 0.9326], ["O", 0.8235, 0.8065, 0.73], ["O", 0.4697, 0.7178, 0.9034], ["O", 0.4983, 0.4935, 0.6716], ["O", 0.2289, 0.1168, 0.7266], ["O", 0.7691, 0.9011, 0.9047], ["Hf", 0.1441, 0.7239, 0.9248], ["O", 0.3458, 0.3189, 0.772], ["Hf", 0.3047, 0.9789, 0.7458], ["O", 0.3851, 0.1073, 0.7844], ["O", 0.5207, 0.9942, 0.6705], ["O", 0.7838, 0.5649, 0.7445], ["Hf", 0.5421, 0.3139, 0.7661], ["O", 0.8497, 0.3944, 0.9095], ["Hf", 0.3913, 0.4587, 0.8072], ["O", 0.9228, 0.2066, 0.7841], ["O", 0.0309, 0.5018, 0.6716], ["O", 0.8545, 0.1948, 0.9618], ["O", 0.6811, 0.6195, 0.9105], ["O", 0.7043, 0.2915, 0.7836], ["Hf", 0.835, 0.0801, 0.8748], ["O", 0.1788, 0.5508, 0.9146], ["Hf", 0.3845, 0.1065, 0.9229], ["O", 0.9983, 0.9901, 0.6703], ["O", 0.2084, 0.3824, 0.7256], ["O", 0.0671, 0.0361, 0.7788], ["O", 0.3274, 0.4323, 0.896], ["Hf", 0.6498, 0.7168, 0.8741], ["O", 0.3352, 0.683, 0.6726], ["O", 0.5254, 0.3929, 0.7231], ["O", 0.6567, 0.9956, 0.7255], ["O", 0.5608, 0.2906, 0.9063], ["Hf", 0.5598, 0.9115, 0.9279], ["Hf", 0.0022, 0.6579, 0.7637], ["O", 0.3276, 0.3015, 0.8382], ["Hf", 0.8573, 0.8182, 0.9346], ["O", 0.9859, 0.9796, 0.9617], ["Hf", 0.9534, 0.6569, 0.8442], ["Hf", 0.7307, 0.4701, 0.9287], ["O", 0.3515, 0.8333, 0.7225], ["O", 0.3362, 0.181, 0.6694], ["O", 0.3491, 0.896, 0.9132], ["O", 0.4924, 0.4995, 0.9624], ["Hf", 0.6847, 0.595, 0.7052], ["O", 0.1152, 0.6709, 0.8719], ["Hf", 0.999, 0.3678, 0.8167], ["Hf", 0.2807, 0.6203, 0.8696], ["O", 0.1746, 0.3699, 0.9605], ["Hf", 0.3344, 0.3181, 0.7002], ["O", 0.9739, 0.7428, 0.9136], ["Hf", 0.6999, 0.6936, 0.7703], ["Hf", 0.0072, 0.9668, 0.7143], ["O", 0.5603, 0.667, 0.7269], ["Hf", 0.5261, 0.8123, 0.7044], ["O", 0.0922, 0.8195, 0.7279], ["O", 0.4869, 0.1193, 0.8481], ["O", 0.6652, 0.3267, 0.6705], ["O", 0.8265, 0.6577, 0.6708], ["O", 0.2408, 0.1159, 0.8979], ["O", 0.8989, 0.7279, 0.7948], ["O", 0.6639, 0.0851, 0.899], ["O", 0.8123, 0.6489, 0.9638], ["O", 0.1593, 0.831, 0.6687], ["Hf", 0.0156, 0.3354, 0.7039], ["O", 0.8303, 0.2355, 0.8478], ["O", 0.0025, 0.0948, 0.8477], ["O", 0.5957, 0.4947, 0.7933], ["O", 0.5144, 0.0145, 0.9615], ["O", 0.0612, 0.5483, 0.7323], ["O", 0.3617, 0.7953, 0.8368], ["O", 0.7592, 0.8739, 0.7958], ["O", 0.5538, 0.9854, 0.7911], ["Hf", 0.6678, 0.2618, 0.8684], ["O", 0.6778, 0.903, 0.8518], ["O", 0.1712, 0.8382, 0.9629], ["O", 0.4719, 0.6216, 0.8454], ["O", 0.1816, 0.4061, 0.7933], ["O", 0.0093, 0.5253, 0.9614], ["O", 0.3547, 0.6926, 0.9619], ["O", 0.1239, 0.896, 0.8339], ["O", 0.1658, 0.3247, 0.6703], ["O", 0.523, 0.1438, 0.7338], ["O", 0.6691, 0.8433, 0.9605], ["Hf", 0.9626, 0.9332, 0.8157], ["O", 0.8256, 0.2787, 0.7264], ["Hf", 0.3313, 0.9649, 0.8203], ["Hf", 0.7237, 0.1351, 0.765], ["Hf", 0.6564, 0.1694, 0.6972], ["O", 0.4951, 0.6652, 0.7849], ["O", 0.0085, 0.2219, 0.9011], ["O", 0.211, 0.827, 0.7799], ["Hf", 0.17, 0.6982, 0.6984], ["Hf", 0.3582, 0.5302, 0.9357], ["O", 0.3424, 0.1665, 0.962], ["O", 0.1474, 0.4286, 0.8514], ["O", 0.8447, 0.191, 0.6712]]}, "structure_after_r2scan": {"lattice_angstrom": [[9.228, 5.328, 0.0], [-9.228, 5.328, 0.0], [0.0, 0.0, 43.331]], "sites_fractional": [["Si", 0.0034, 0.4969, 0.6328], ["Si", 0.1645, 0.8322, 0.6314], ["Si", 0.9987, 0.9957, 0.6326], ["Si", 0.1651, 0.328, 0.6322], ["Si", 0.3329, 0.666, 0.6332], ["Si", 0.3332, 0.1653, 0.632], ["Si", 0.4991, 0.4966, 0.633], ["Si", 0.6648, 0.8284, 0.6327], ["Si", 0.5011, 0.9953, 0.6322], ["Si", 0.6658, 0.3313, 0.6327], ["Si", 0.8327, 0.6633, 0.633], ["Si", 0.8343, 0.167, 0.6328], ["C", 0.1669, 0.665, 0.6181], ["C", 0.3345, 0.9984, 0.6185], ["C", 0.1652, 0.1628, 0.6177], ["C", 0.3325, 0.4983, 0.6192], ["C", 0.4991, 0.8293, 0.6178], ["C", 0.5006, 0.3323, 0.6178], ["C", 0.666, 0.663, 0.6183], ["C", 0.832, 0.9982, 0.6191], ["C", 0.6665, 0.1647, 0.6182], ["C", 0.8353, 0.4974, 0.6191], ["C", 0.9976, 0.8302, 0.6177], ["C", 0.0007, 0.331, 0.6179], ["Si", 0.1667, 0.6661, 0.5745], ["Si", 0.3337, 0.9999, 0.5746], ["Si", 0.1661, 0.1658, 0.5744], ["Si", 0.3333, 0.5, 0.5748], ["Si", 0.4996, 0.8323, 0.5744], ["Si", 0.5003, 0.3334, 0.5744], ["Si", 0.6664, 0.6658, 0.5746], ["Si", 0.8329, 0.9997, 0.5749], ["Si", 0.6666, 0.1663, 0.5745], ["Si", 0.8338, 0.4995, 0.5749], ["Si", 0.9991, 0.8326, 0.5744], ["Si", 1.0, 0.3328, 0.5744], ["C", 0.1667, 0.5, 0.5599], ["C", 0.3333, 0.8333, 0.5599], ["C", 0.1667, 1.0, 0.5599], ["C", 0.3333, 0.3333, 0.5599], ["C", 0.5, 0.6667, 0.5599], ["C", 0.5, 0.1667, 0.5599], ["C", 0.6667, 0.5, 0.5599], ["C", 0.8333, 0.8333, 0.5599], ["C", 0.6667, 1.0, 0.5599], ["C", 0.8333, 0.3333, 0.5599], ["C", 0.0, 0.6667, 0.5599], ["C", 0.0, 0.1667, 0.5599], ["Si", 0.1667, 0.5, 0.5162], ["Si", 0.3333, 0.8333, 0.5162], ["Si", 0.1667, 1.0, 0.5162], ["Si", 0.3333, 0.3333, 0.5162], ["Si", 0.5, 0.6667, 0.5162], ["Si", 0.5, 0.1667, 0.5162], ["Si", 0.6667, 0.5, 0.5162], ["Si", 0.8333, 0.8333, 0.5162], ["Si", 0.6667, 1.0, 0.5162], ["Si", 0.8333, 0.3333, 0.5162], ["Si", 0.0, 0.6667, 0.5162], ["Si", 0.0, 0.1667, 0.5162], ["C", 0.1667, 0.6667, 0.5017], ["C", 0.3333, 0.0, 0.5017], ["C", 0.1667, 0.1667, 0.5017], ["C", 0.3333, 0.5, 0.5017], ["C", 0.5, 0.8333, 0.5017], ["C", 0.5, 0.3333, 0.5017], ["C", 0.6667, 0.6667, 0.5017], ["C", 0.8333, 0.0, 0.5017], ["C", 0.6667, 0.1667, 0.5017], ["C", 0.8333, 0.5, 0.5017], ["C", 0.0, 0.8333, 0.5017], ["C", 0.0, 0.3333, 0.5017], ["Si", 0.1667, 0.6667, 0.4581], ["Si", 0.3333, 0.0, 0.4581], ["Si", 0.1667, 0.1667, 0.4581], ["Si", 0.3333, 0.5, 0.4581], ["Si", 0.5, 0.8333, 0.4581], ["Si", 0.5, 0.3333, 0.4581], ["Si", 0.6667, 0.6667, 0.4581], ["Si", 0.8333, 0.0, 0.4581], ["Si", 0.6667, 0.1667, 0.4581], ["Si", 0.8333, 0.5, 0.4581], ["Si", 0.0, 0.8333, 0.4581], ["Si", 0.0, 0.3333, 0.4581], ["C", 1.0, 0.5, 0.4437], ["C", 0.1667, 0.8333, 0.4437], ["C", 0.0, 0.0, 0.4437], ["C", 0.1667, 0.3333, 0.4437], ["C", 0.3333, 0.6667, 0.4437], ["C", 0.3333, 0.1667, 0.4437], ["C", 0.5, 0.5, 0.4437], ["C", 0.6667, 0.8333, 0.4437], ["C", 0.5, 1.0, 0.4437], ["C", 0.6667, 0.3333, 0.4437], ["C", 0.8333, 0.6667, 0.4437], ["C", 0.8333, 0.1667, 0.4437], ["Si", 1.0, 0.5, 0.4], ["Si", 0.1667, 0.8333, 0.4], ["Si", 0.0, 0.0, 0.4], ["Si", 0.1667, 0.3333, 0.4], ["Si", 0.3333, 0.6667, 0.4], ["Si", 0.3333, 0.1667, 0.4], ["Si", 0.5, 0.5, 0.4], ["Si", 0.6667, 0.8333, 0.4], ["Si", 0.5, 1.0, 0.4], ["Si", 0.6667, 0.3333, 0.4], ["Si", 0.8333, 0.6667, 0.4], ["Si", 0.8333, 0.1667, 0.4], ["C", 0.1667, 0.6667, 0.3855], ["C", 0.3333, 0.0, 0.3855], ["C", 0.1667, 0.1667, 0.3855], ["C", 0.3333, 0.5, 0.3855], ["C", 0.5, 0.8333, 0.3855], ["C", 0.5, 0.3333, 0.3855], ["C", 0.6667, 0.6667, 0.3855], ["C", 0.8333, 0.0, 0.3855], ["C", 0.6667, 0.1667, 0.3855], ["C", 0.8333, 0.5, 0.3855], ["C", 0.0, 0.8333, 0.3855], ["C", 0.0, 0.3333, 0.3855], ["H", 0.1667, 0.6667, 0.3608], ["H", 0.3333, 0.0, 0.3608], ["H", 0.1667, 0.1667, 0.3608], ["H", 0.3333, 0.5, 0.3608], ["H", 0.5, 0.8333, 0.3608], ["H", 0.5, 0.3333, 0.3608], ["H", 0.6667, 0.6667, 0.3608], ["H", 0.8333, 0.0, 0.3608], ["H", 0.6667, 0.1667, 0.3608], ["H", 0.8333, 0.5, 0.3608], ["H", 0.0, 0.8333, 0.3608], ["H", 0.0, 0.3333, 0.3608], ["Si", 0.0015, 0.5071, 0.9995], ["Si", 0.1665, 0.8358, 0.9997], ["Si", 0.9968, 0.9975, 0.9989], ["Si", 0.167, 0.3397, 0.9992], ["Si", 0.337, 0.6741, 0.9997], ["Si", 0.3342, 0.1683, 0.9993], ["Si", 0.4986, 0.5002, 0.0006], ["Si", 0.6657, 0.8359, 0.9993], ["Si", 0.5013, 0.005, 0.9995], ["Si", 0.6665, 0.3356, 0.0012], ["Si", 0.828, 0.6628, 0.0022], ["Si", 0.8355, 0.1716, 0.9995], ["C", 0.1686, 0.6703, 0.0141], ["C", 0.3335, 0.0021, 0.0141], ["C", 0.1652, 0.1687, 0.0122], ["C", 0.3332, 0.5039, 0.0143], ["C", 0.5018, 0.8385, 0.0141], ["C", 0.499, 0.3344, 0.0148], ["C", 0.6642, 0.669, 0.0148], ["C", 0.8331, 0.0025, 0.0136], ["C", 0.6677, 0.1688, 0.0142], ["C", 0.8341, 0.5008, 0.0154], ["C", 0.9983, 0.8327, 0.0144], ["C", 0.0011, 0.3387, 0.014], ["Si", 0.167, 0.667, 0.0579], ["Si", 0.3335, 0.0002, 0.0578], ["Si", 0.1661, 0.167, 0.0572], ["Si", 0.333, 0.5007, 0.0579], ["Si", 0.5005, 0.8343, 0.0579], ["Si", 0.4995, 0.3332, 0.0581], ["Si", 0.6659, 0.6673, 0.0582], ["Si", 0.8331, 0.0002, 0.0576], ["Si", 0.6667, 0.1666, 0.0579], ["Si", 0.8339, 0.4999, 0.0585], ["Si", 0.9998, 0.8332, 0.058], ["Si", 0.0003, 0.3345, 0.0578], ["C", 0.1667, 0.5, 0.0725], ["C", 0.3333, 0.8333, 0.0725], ["C", 0.1667, 1.0, 0.0725], ["C", 0.3333, 0.3333, 0.0725], ["C", 0.5, 0.6667, 0.0725], ["C", 0.5, 0.1667, 0.0725], ["C", 0.6667, 0.5, 0.0725], ["C", 0.8333, 0.8333, 0.0725], ["C", 0.6667, 1.0, 0.0725], ["C", 0.8333, 0.3333, 0.0725], ["C", 0.0, 0.6667, 0.0725], ["C", 0.0, 0.1667, 0.0725], ["Si", 0.1667, 0.5, 0.1162], ["Si", 0.3333, 0.8333, 0.1162], ["Si", 0.1667, 1.0, 0.1162], ["Si", 0.3333, 0.3333, 0.1162], ["Si", 0.5, 0.6667, 0.1162], ["Si", 0.5, 0.1667, 0.1162], ["Si", 0.6667, 0.5, 0.1162], ["Si", 0.8333, 0.8333, 0.1162], ["Si", 0.6667, 1.0, 0.1162], ["Si", 0.8333, 0.3333, 0.1162], ["Si", 0.0, 0.6667, 0.1162], ["Si", 0.0, 0.1667, 0.1162], ["C", 0.1667, 0.6667, 0.1308], ["C", 0.3333, 0.0, 0.1308], ["C", 0.1667, 0.1667, 0.1308], ["C", 0.3333, 0.5, 0.1308], ["C", 0.5, 0.8333, 0.1308], ["C", 0.5, 0.3333, 0.1308], ["C", 0.6667, 0.6667, 0.1308], ["C", 0.8333, 0.0, 0.1308], ["C", 0.6667, 0.1667, 0.1308], ["C", 0.8333, 0.5, 0.1308], ["C", 0.0, 0.8333, 0.1308], ["C", 0.0, 0.3333, 0.1308], ["Si", 0.1667, 0.6667, 0.1743], ["Si", 0.3333, 0.0, 0.1743], ["Si", 0.1667, 0.1667, 0.1743], ["Si", 0.3333, 0.5, 0.1743], ["Si", 0.5, 0.8333, 0.1743], ["Si", 0.5, 0.3333, 0.1743], ["Si", 0.6667, 0.6667, 0.1743], ["Si", 0.8333, 0.0, 0.1743], ["Si", 0.6667, 0.1667, 0.1743], ["Si", 0.8333, 0.5, 0.1743], ["Si", 0.0, 0.8333, 0.1743], ["Si", 0.0, 0.3333, 0.1743], ["C", 1.0, 0.5, 0.1887], ["C", 0.1667, 0.8333, 0.1887], ["C", 0.0, 0.0, 0.1887], ["C", 0.1667, 0.3333, 0.1887], ["C", 0.3333, 0.6667, 0.1887], ["C", 0.3333, 0.1667, 0.1887], ["C", 0.5, 0.5, 0.1887], ["C", 0.6667, 0.8333, 0.1887], ["C", 0.5, 1.0, 0.1887], ["C", 0.6667, 0.3333, 0.1887], ["C", 0.8333, 0.6667, 0.1887], ["C", 0.8333, 0.1667, 0.1887], ["Si", 1.0, 0.5, 0.2324], ["Si", 0.1667, 0.8333, 0.2324], ["Si", 0.0, 0.0, 0.2324], ["Si", 0.1667, 0.3333, 0.2324], ["Si", 0.3333, 0.6667, 0.2324], ["Si", 0.3333, 0.1667, 0.2324], ["Si", 0.5, 0.5, 0.2324], ["Si", 0.6667, 0.8333, 0.2324], ["Si", 0.5, 1.0, 0.2324], ["Si", 0.6667, 0.3333, 0.2324], ["Si", 0.8333, 0.6667, 0.2324], ["Si", 0.8333, 0.1667, 0.2324], ["C", 0.1667, 0.6667, 0.247], ["C", 0.3333, 0.0, 0.247], ["C", 0.1667, 0.1667, 0.247], ["C", 0.3333, 0.5, 0.247], ["C", 0.5, 0.8333, 0.247], ["C", 0.5, 0.3333, 0.247], ["C", 0.6667, 0.6667, 0.247], ["C", 0.8333, 0.0, 0.247], ["C", 0.6667, 0.1667, 0.247], ["C", 0.8333, 0.5, 0.247], ["C", 0.0, 0.8333, 0.247], ["C", 0.0, 0.3333, 0.247], ["H", 0.1667, 0.6667, 0.2717], ["H", 0.3333, 0.0, 0.2717], ["H", 0.1667, 0.1667, 0.2717], ["H", 0.3333, 0.5, 0.2717], ["H", 0.5, 0.8333, 0.2717], ["H", 0.5, 0.3333, 0.2717], ["H", 0.6667, 0.6667, 0.2717], ["H", 0.8333, 0.0, 0.2717], ["H", 0.6667, 0.1667, 0.2717], ["H", 0.8333, 0.5, 0.2717], ["H", 0.0, 0.8333, 0.2717], ["H", 0.0, 0.3333, 0.2717], ["O", 0.9738, 0.1264, 0.7253], ["Hf", 0.5377, 0.8098, 0.8137], ["Hf", 0.1206, 0.2203, 0.7632], ["O", 0.6696, 0.3425, 0.9639], ["Hf", 0.1884, 0.2294, 0.8741], ["O", 0.6508, 0.8127, 0.6702], ["O", 0.9876, 0.5334, 0.8067], ["O", 0.7661, 0.4557, 0.8563], ["O", 0.8244, 0.7436, 0.8518], ["Hf", 0.9829, 0.3374, 0.9323], ["O", 0.8149, 0.7946, 0.7298], ["O", 0.4609, 0.7043, 0.9028], ["O", 0.4936, 0.4874, 0.6715], ["O", 0.2191, 0.1047, 0.7262], ["O", 0.7605, 0.8858, 0.904], ["Hf", 0.1324, 0.7075, 0.9254], ["O", 0.3347, 0.3005, 0.7726], ["Hf", 0.295, 0.9645, 0.7455], ["O", 0.375, 0.0905, 0.7842], ["O", 0.5165, 0.9898, 0.6702], ["O", 0.7782, 0.5534, 0.7437], ["Hf", 0.5298, 0.2962, 0.7658], ["O", 0.8448, 0.3789, 0.9094], ["Hf", 0.382, 0.4428, 0.8073], ["O", 0.9133, 0.1907, 0.7845], ["O", 0.026, 0.4962, 0.6713], ["O", 0.8507, 0.1878, 0.9619], ["O", 0.667, 0.6044, 0.9106], ["O", 0.6925, 0.2733, 0.7831], ["Hf", 0.8247, 0.0651, 0.8746], ["O", 0.1725, 0.5394, 0.9146], ["Hf", 0.3805, 0.0947, 0.924], ["O", 0.9955, 0.9868, 0.6701], ["O", 0.1984, 0.3683, 0.7263], ["O", 0.0547, 0.0189, 0.7784], ["O", 0.3149, 0.4136, 0.8968], ["Hf", 0.64, 0.7022, 0.8738], ["O", 0.3309, 0.678, 0.6721], ["O", 0.5165, 0.382, 0.7232], ["O", 0.6487, 0.9863, 0.7249], ["O", 0.5557, 0.2772, 0.9067], ["Hf", 0.5451, 0.8962, 0.9281], ["Hf", 0.9931, 0.6426, 0.7632], ["O", 0.3174, 0.2877, 0.8389], ["Hf", 0.845, 0.8066, 0.9352], ["O", 0.9778, 0.9692, 0.9614], ["Hf", 0.9411, 0.6391, 0.8435], ["Hf", 0.7336, 0.4661, 0.9279], ["O", 0.3438, 0.8217, 0.7223], ["O", 0.3332, 0.1761, 0.6693], ["O", 0.3405, 0.881, 0.9134], ["O", 0.4875, 0.4949, 0.9629], ["Hf", 0.6781, 0.5837, 0.7046], ["O", 0.1038, 0.6573, 0.872], ["Hf", 0.9885, 0.3513, 0.8171], ["Hf", 0.2687, 0.6063, 0.8694], ["O", 0.1703, 0.3646, 0.9607], ["Hf", 0.3272, 0.3096, 0.6999], ["O", 0.9506, 0.7104, 0.9151], ["Hf", 0.6893, 0.6779, 0.7698], ["Hf", 0.9981, 0.9556, 0.7139], ["O", 0.5526, 0.6557, 0.7263], ["Hf", 0.5193, 0.8028, 0.704], ["O", 0.0826, 0.8061, 0.7277], ["O", 0.4763, 0.1026, 0.8477], ["O", 0.6624, 0.3243, 0.6707], ["O", 0.823, 0.6544, 0.6707], ["O", 0.2346, 0.0991, 0.8983], ["O", 0.8892, 0.7114, 0.7945], ["O", 0.6514, 0.0678, 0.8987], ["O", 0.8029, 0.6415, 0.9645], ["O", 0.1564, 0.8269, 0.6688], ["Hf", 0.0082, 0.327, 0.7041], ["O", 0.8188, 0.2193, 0.8477], ["O", 0.9922, 0.0784, 0.8477], ["O", 0.5859, 0.4784, 0.7928], ["O", 0.5068, 0.0088, 0.9611], ["O", 0.0547, 0.5363, 0.7316], ["O", 0.3501, 0.7785, 0.8361], ["O", 0.7484, 0.8567, 0.7955], ["O", 0.5438, 0.9678, 0.7901], ["Hf", 0.6552, 0.2445, 0.8685], ["O", 0.6688, 0.8882, 0.8511], ["O", 0.1656, 0.8334, 0.9621], ["O", 0.4609, 0.6053, 0.8453], ["O", 0.1718, 0.3891, 0.7941], ["O", 0.0054, 0.5201, 0.9608], ["O", 0.3522, 0.6875, 0.9614], ["O", 0.1131, 0.8797, 0.8335], ["O", 0.162, 0.3209, 0.6703], ["O", 0.511, 0.1312, 0.7331], ["O", 0.6639, 0.8354, 0.9605], ["Hf", 0.9518, 0.9168, 0.8156], ["O", 0.8177, 0.2674, 0.7267], ["Hf", 0.3193, 0.9473, 0.8199], ["Hf", 0.7163, 0.1201, 0.7646], ["Hf", 0.6493, 0.1632, 0.6969], ["O", 0.4845, 0.6481, 0.7847], ["O", 0.9984, 0.2048, 0.9013], ["O", 0.2012, 0.8114, 0.7795], ["Hf", 0.1625, 0.6894, 0.6978], ["Hf", 0.3541, 0.5204, 0.9355], ["O", 0.3397, 0.1641, 0.9618], ["O", 0.1355, 0.4144, 0.8519], ["O", 0.8391, 0.187, 0.671]]}, "definitions": "The barrier for holes is the channel's valence edge less the insulator's, and that for electrons is the insulator's conduction edge less the channel's. By our own rule, the glass's valence edge passes over one filled level for every 20 anions, which in oxides usually puts it 0.2 to 0.7 eV under the highest, and with nitrogen can put it further. Its conduction edge passes over up to as many empty levels that are spread over fewer than ten atoms.", "notes_on_the_results": {"known_limit": "Against 12 measured cases on GaN and SiC, ten of this method's conduction edges were within about 0.8 eV, as often high as low. MgO's was about 3 eV too low, and that of an oxide of Al and Ti 1.5 eV too high. So a change in the barrier for electrons between insulators was no better than predicting none. "}, "run_times": ["r²SCAN and HSE06 on the channel's crystal (8 atoms): 8 s on 16 vCPUs (Intel Xeon).", "melt, quench and vibrations of the glass with PET-MAD, 6 runs (99 atoms): 858 to 1,550 s each on 4 vCPUs (AMD EPYC, Intel Xeon).", "r²SCAN relaxation of the glass in the DFT code, 6 runs (99 atoms): 121 to 575 s each on 16 vCPUs (AMD EPYC, Intel Xeon).", "levels of the glass in the DFT code, once with HSE06 and twice with dielectric-dependent PBE0, 6 runs (99 atoms): 457 to 883 s each on 16 vCPUs (AMD EPYC, Intel Xeon).", "melt and quench of the insulator on the channel with PET-MAD, 10 runs (273 atoms): 792 to 1,488 s each on 16 vCPUs (AMD EPYC, Intel Xeon).", "r²SCAN relaxation of the stack in the DFT code, 10 runs (369 atoms): 219 to 499 s each on 16 vCPUs (AMD EPYC)."]}